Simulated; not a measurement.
{"formula": "CuAu5Al", "space_group": "Cmcm", "property": "plasma frequency and Fermi velocity", "method": {"name": "r²SCAN", "program": "The DFT code and BoltzTraP2 26.3.1", "known_error": "In our tests on 28 metals, its plasma frequencies missed the measured ones by 13% in the median and were mostly too high, most of all in the magnets Fe and FeSn, at 1.7 and 2.6 times the measured."}, "notes": ["BoltzTraP2 interpolated the bands from 1055 irreducible k-points. The sums over the Fermi surface are at 300 K, without spin–orbit coupling. The plasma frequency is Drude's, unscreened. All electrons are taken to have one mean free path λ, which isn't calculated. Correlations that make electrons heavier are left out."], "values": {"plasma_frequency_eV": 5.28, "rms_fermi_velocity_1e5_m_per_s": 8.59, "resistivity_times_mean_free_path_1e-16_ohm_m2": 16.1, "lowest_plasma_frequency_eV": 4.87, "highest_plasma_frequency_eV": 5.74, "resistivity_times_mean_free_path_along_best_axis_1e-16_ohm_m2": 14.1, "resistivity_times_mean_free_path_along_worst_axis_1e-16_ohm_m2": 19.2}, "structure": {"cell": {"a": 7.231, "b": 6.208, "c": 10.543}, "sites": [["Cu", "4c", 0, 0.3606, 0.25], ["Au", "4c", 0, 0.9475, 0.25], ["Au", "16h", 0.1984, 0.3634, 0.6106], ["Al", "4a", 0, 0, 0]], "relaxed_in": "r²SCAN", "starting_structure": "a calculated one from the Alexandria database"}, "ground_state": {"method": "r²SCAN", "program": "dft", "energy_above_hull_meV_per_atom": 57, "magnetic_order": "none"}, "notes_on_the_results": {"notes": ["The plasma frequency is 5.74 eV along a, 5.18 along c and 4.87 along b, with a root mean square of 5.28. On their own k-mesh, these sums have 0.24 states per eV and atom at the Fermi level.", "The resistivity times λ is 14.1 × 10⁻¹⁶ Ω m² along a, 15.8 along c and 19.2 along b, with a harmonic mean of 16.1."]}, "run_times": {"this_property": ["r²SCAN single point with band energies, 8 runs (14 atoms, 192 k-points): from 19 s (bands at 80 k-points) to 40 s (bands at 320 k-points) on 16 vCPUs, summing to 4.0 min.", "BoltzTraP2, band interpolation and Boltzmann transport, 4 runs (14 atoms, 9 bands): from 7 s (80 irreducible k-points) to 17 s (1,055 irreducible k-points) on 4 vCPUs (AMD EPYC), summing to 45 s.", "Together these used 68 vCPU-minutes."]}}